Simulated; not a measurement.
{"formula": "Sr3Tc2O7", "space_group": "I4/mmm", "property": "a calculation that gave no result", "of": {"calculation": "magnetocrystalline anisotropy", "settings": {"functional": "r2SCAN", "self-consistent": false}}, "method": {"name": "magnetocrystalline anisotropy, for the crystal as relaxed in r²SCAN", "program": "dft"}, "notes": ["The remaining notes are on the crystal's structure and ground state.", "r²SCAN can choose the wrong magnetic order, or give one to a crystal that really has none."], "caution": "The crystal's structure or ground state is in some doubt; see the notes after the results.", "structure": {"cell": {"a": 3.945, "c": 20.561}, "sites": [["Sr", "2a", 0, 0, 0], ["Sr", "4e", 0, 0, 0.1852], ["Tc", "4e", 0, 0, 0.4018], ["O", "2b", 0, 0, 0.5], ["O", "4e", 0, 0, 0.3037], ["O", "8g", 0, 0.5, 0.0973]], "relaxed_in": "r²SCAN", "starting_structure": "a calculated one from the Alexandria database"}, "ground_state": {"method": "r²SCAN", "program": "dft", "energy_above_hull_meV_per_atom": 0, "magnetic_order": "antiferromagnetic"}, "notes_on_the_results": {"notes": ["The anisotropy is not settled, since the spins' response to spin–orbit coupling could not be solved in second variation. Self-consistent runs, which don't need that response, weren't made.", "The remaining notes are on the crystal's structure and ground state.", "Without a U, the gap in r²SCAN of a compound with moments on an open d shell can be several times too narrow."]}, "run_times": {"this_calculation": ["r²SCAN single point with force-theorem magnetic anisotropy, stopped by an error (24 atoms, 36 k-points, spin-polarised): 35 s on 16 vCPUs (AMD EPYC).", "r²SCAN single point (24 atoms, 36 k-points, spin-polarised): 60 s on 4 vCPUs (Intel Xeon).", "pymatgen, Ewald sums of magnetic dipoles: 2 s on 4 vCPUs (AMD EPYC).", "Together these used 13 vCPU-minutes."]}}